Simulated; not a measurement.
{"formula": "Sc2Ti2Sb2N", "space_group": "I4/mmm", "property": "Mössbauer parameters", "of": {"nucleus": "121Sb"}, "method": {"name": "r²SCAN", "program": "dft", "known_error": "In our tests its isomer shifts missed 16 measured ones by 0.5 mm/s on average, and its quadrupole couplings missed 83 measured ones of various elements, three of them Sb's, by 10% in the median."}, "notes": ["The parameters are for atoms at rest. Velocities are for the γ ray of 37.13 keV. The coupling is eQVzz, for the ground level's tabulated quadrupole moment Q of −543 mb (Stone, IAEA, INDC(NDS)-0833, 2021).", "The hyperfine field rests on the calculated magnetic order, leaves out its orbital and dipolar parts, and isn't given as a value. At Sb in Pd₂MnSb it was 15% too large (Phys. Rev. C 13, OSTI 7362589).", "The isomer shift is against InSb, from the density at the nucleus by a straight line that is fitted to the measured shifts of 16 sites. In our tests that line put InSb itself at +0.47 mm/s, and not at zero. How well it ranks similar crystals hasn't been tested.", "Spin–orbit coupling is left out, which can move the gradients at and beside Sb. In our tests it moved some heavy elements' by next to nothing, and Bi's in Bi₂Se₃ by over half.", "The gradients are those of the magnetic state, whose order, uneven filling of the orbitals or slight distortion can give a site a gradient or an asymmetry that the structure's symmetry forbids.", "A range runs over a site's atoms, which the magnetic state makes differ.", "The remaining notes are on the crystal's structure and ground state.", "r²SCAN can give a metal moments that are too large, or that the real one lacks, and can choose the wrong order."], "caution": "Some of these results are doubtful; see the notes after them.", "structure": {"cell": {"a": 4.175, "c": 14.727}, "sites": [["Sc", "4e", 0, 0, 0.1569], ["Ti", "4c", 0, 0.5, 0], ["Sb", "4e", 0, 0, 0.3578], ["N", "2a", 0, 0, 0]], "relaxed_in": "r²SCAN", "starting_structure": "a calculated one from the Alexandria database"}, "values": {"sites": {"Sb": {"isomer_shift_mm_per_s": 1.99, "quadrupole_coupling_mm_per_s": 0.52, "Vzz_1e21_V_per_m2": -1.18, "asymmetry": {"from": 0.64, "to": 0.74}, "Vzz_axis": "at 40° to its shortest bond (to Ti)", "contact_hyperfine_field_T": null}}}, "ground_state": {"method": "r²SCAN", "program": "dft", "energy_above_hull_meV_per_atom": 83, "magnetic_order": "antiferromagnetic"}, "notes_on_the_results": {"notes": ["At Sb, a coarser mesh of k-points changes the quadrupole coupling by 0.05 mm/s.", "At Sb the calculation gives a contact hyperfine field of size 1.6 to 2.1 T.", "By Löwdin's projections, Sb's valence shell holds 1.55 s and 4.03 p electrons, of which the p orbital along the axis of Vzz holds 1.34 electrons, and the two across it 1.34 each on average. These counts move charge from anions to cations, so they compare only between sites with like neighbours, and to about 0.03 electron. In our tests an imbalance of under 0.2 electron followed the gradient poorly. In a few test crystals an s electron was worth about −19 mm/s of shift, and a p electron +1.", "The remaining notes are on the crystal's structure and ground state.", "In its magnetic order, a distortion strains the crystal by up to 0.8% and shifts atoms by up to 0.02 Å, which is averaged out in the structure that is given."]}, "run_times": {"this_property": ["r²SCAN single point with electric field gradients, 2 runs (14 atoms, spin-polarised): 95 s (392 k-points) and 3.6 min (900 k-points) on 16 vCPUs.", "r²SCAN single point (14 atoms, 400 k-points, spin-polarised): 2.1 min on 16 vCPUs (AMD EPYC).", "Together these used 2.0 vCPU-hours."]}}